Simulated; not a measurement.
{"material": "Fm-3m Al(111) on P6₃/mmc Re(0001)", "family": "joints between two conductors", "design": {"substrate": "Re", "film": "Al", "fit": 1}, "method": "One abrupt interface between two stoichiometric slabs in vacuum, at 0 K, with the film strained to the substrate. Each crystal was relaxed beforehand in r²SCAN+rVV10 in VASP. The learned potential PET-MAD ranked its faces and endings, and with D3 chose the arrangement, and but for a ferromagnet set the film's thinning and inner displacements and each slab's far face, which DFT holds as they are. r²SCAN+rVV10 in our DFT code (PAW, 480 eV, dipole correction) relaxed up to 6 Å on each side of the interface, and the same atoms of each slab alone, for up to three pairs of endings. The values are those of the pair with the highest work of separation less what its two cuts cost in the potential.", "check_against_measurements": {"summary": "The works were compared with published values for 30 pairs. The 6 pairs of solid elements, whose values rest on estimated surface energies, were 0.27 J/m² off (root mean square), but the 24 of a metal on a carbide, nitride or boride, mostly measured as liquid drops and then raised by 28% (the median by which the solid metals' calculated surface energies exceed their liquids' measured surface tensions), were 1.3 J/m² too high on average, and their differences hardly beat predicting none (1.15 against 1.26 J/m²). The work functions of 41 faces, nearly all of elements, were 0.31 eV off, and 0.11 eV too low on average. Works between other compounds, and the distance, are unchecked. About a fifth of the library was added after this comparison: most of its magnets, ordered alloys and semimetals, every crystal of over 24 atoms, and those with Pr, Nd or a noble gas.", "properties": {"work of separation": {"bar": "missed, with an error in a change of 1.18 J/m², against a bar of 0.45 and 1.44 for predicting no change", "least_change_taken_as_resolved": "1.45 J/m²"}, "contact potential": {"bar": "missed, with an error in a change of 0.41 eV, against a bar of 0.30 and 0.82 for predicting no change", "least_change_taken_as_resolved": "0.45 eV"}}}, "warnings": ["Nothing tests whether the two crystals would react, or whether this interface could be grown. Other faces, endings or oxygen contents can give very different values."], "substrate": {"formula": "Re", "space_group": "P6_3/mmc", "lattice_lengths_A": [2.751, 2.751, 4.448], "face": "(0001)", "cells_in_the_ending": 1, "outer_planes_before_relaxing": "Re, Re at 2.2 Å", "bare_work_function_eV": 5.1}, "film": {"formula": "Al", "space_group": "Fm-3m", "lattice_lengths_A": [3.978, 3.978, 3.978], "face": "(111)", "cells_in_the_ending": 1, "outer_planes_before_relaxing": "Al, Al at 2.3 Å", "bare_work_function_eV": 4.04}, "fit": "1 cell of Al(111) on 1 of Re(0001), with [01-1] along [11-20], in 6.6 Å² and 12 atoms; the film is strained by −2.2% and −2.2% in the plane and +1.9% along its normal", "values": {"work_of_separation_J_per_m2": 4.86, "shortest_distance_across_A": 2.7, "contact_potential_eV": -1.06}, "standard_errors": {}, "definitions": {"work_of_separation_J_per_m2": "The energy to part the interface into two relaxed slabs, with the film still strained.", "shortest_distance_across_A": "The shortest distance between an atom of the substrate and one of the film.", "contact_potential_eV": "The film's work function less the substrate's, on the bare faces that join."}, "search": ["the learned potential PET-MAD, with D3's dispersion, relaxed 32 placings, and has a work of separation of 5.28 J/m² for this one", "Re ends, before relaxing and in one cell of its face, in Re, Re at 2.2 Å"], "other_endings": [], "bonding": "shortest distance across 2.70 Å (Al–Re, the film's atom first); contacts within 1.17 times their covalent radii and 0.7 Å of both atoms' shortest: Al–Re 45.8 per nm² at 2.70 Å", "structure": {"cell_A": [[2.751, 0.0, 0.0], [-1.375, 2.382, 0.0], [0.0, 0.0, 38.4]], "symbols": "Re Re Re Re Re Re Al Al Al Al Al Al", "substrate_atoms": 6, "positions_from_the_learned_potential_A": [[-0.0, 1.59, 6.8], [1.38, 0.79, 8.92], [0.0, 1.59, 11.18], [1.38, 0.79, 13.39], [0.0, 1.59, 15.65], [1.38, 0.79, 17.81], [1.39, 0.8, 31.6], [0.01, 0.01, 29.24], [0.0, 1.6, 26.91], [1.38, 0.81, 24.57], [0.01, 0.01, 22.26], [0.01, 1.59, 19.97]], "relaxed_positions_A": [[-0.0, 1.59, 6.8], [1.38, 0.79, 8.92], [0.0, 1.59, 11.18], [1.38, 0.79, 13.33], [-0.01, 1.6, 15.64], [1.36, 0.8, 17.76], [1.35, 0.81, 31.63], [-0.02, 0.02, 29.28], [-0.03, 1.61, 26.94], [1.35, 0.82, 24.6], [-0.02, 0.02, 22.28], [-0.01, 1.6, 19.94]], "largest_force_eV_per_A": 0.064}, "run_times": ["structure search with the learned potential PET-MAD and D3 (12 atoms): 54 s on 16 vCPUs (AMD EPYC).", "r²SCAN+rVV10 relaxation of a slab in our DFT code, 3 runs (6 to 12 atoms): 9 to 32 s each on 16 vCPUs (AMD EPYC).", "r²SCAN+rVV10 single point of a slab in our DFT code, 3 runs (6 to 12 atoms): 5 to 25 s each on 16 vCPUs (AMD EPYC, Intel Xeon)."]}